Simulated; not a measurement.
{"formula": "Ag2BeSiSe4", "space_group": "I-4", "property": "point defect", "of": {"defect": "Be on Si's site"}, "method": {"name": "r²SCAN supercell at one k-point, searched from several starting structures in PBEsol, corrected for its size, and set against HSE06's band edges", "program": "VASP 6.6.1, with our DFT code for the band edges and the permittivity, and pydefect 0.10.1 for the correction", "known_error": "This sort of defect wasn't checked systematically, but donors' levels deeper than 0.1 eV were 0.4 eV from measured ones on average, and anion vacancies' 0.6 eV; formation energies were 0.5 eV off for Schottky and Frenkel pairs, nearly all in halides, and a like calculation of neutral oxygen vacancies was 0.8 eV off."}, "notes": ["Charges from +2 to −2 were calculated, in a supercell of 48 atoms whose images lie 10.7 Å apart. There, at one mean-value k-point, away from Γ, VASP relaxed 15 defect structures with PBEsol, and then, with r²SCAN, the best at each charge that the defect held. A relaxation stops, often at its first step in the second functional, once it is predicted to gain under 4 meV more in the first or 8 meV in the second, and that gain is counted. One that runs out of steps may have up to 50 meV left. The size correction (after Kumagai and Oba) uses a static permittivity of 8.9 to 9.6 by axis.", "The remaining notes are on the crystal's structure and ground state.", "r²SCAN puts Cu's and Ag's filled d levels too high, so such a compound's gap is typically 0.6 to 1.1 eV too narrow, and can close."], "caution": "Some of these results are doubtful; see the notes after them.", "structure": {"cell": {"a": 5.907, "c": 10.243}, "sites": [["Ag", "2a", 0, 0, 0], ["Ag", "2c", 0, 0.5, 0.25], ["Be", "2b", 0, 0, 0.5], ["Si", "2d", 0, 0.5, 0.75], ["Se", "8g", 0.1946, 0.2484, 0.6219]], "relaxed_in": "r²SCAN", "starting_structure": "a calculated one from the Alexandria database"}, "values": {"host_band_gap_eV": 2.44, "stable_charges": [0, -1, -2], "further_charges_may_be_stable": true, "transition_levels": [{"charges": "0/-1", "above_valence_band_eV": null, "below_conduction_band_eV": null}, {"charges": "-1/-2", "above_valence_band_eV": null, "below_conduction_band_eV": null}], "formation_energy_with_fermi_level_at_valence_band_top_eV": {"+1": 1.76, "0": 1.68, "-1": null, "-2": 2.96}, "formation_energy_with_fermi_level_in_mid_gap_eV": 0.52, "growth_for_these_energies": {"favours_the_defect": "most", "chemical_potentials_from_elements_at_0_K_eV": {"Be": -1.88, "Si": -1.58}, "in_equilibrium_with": ["the phases into which the crystal would decompose, in its place", "elemental Se", "solid BeSe from the Materials Project", "solid SiSe₂ (structure by analogy)"]}, "opposite_growth": {"chemical_potentials_from_elements_at_0_K_eV": {"Be": -1.34, "Si": -0.49}, "in_equilibrium_with": ["the phases into which the crystal would decompose, in its place", "elemental Ag", "solid BeSe from the Materials Project", "solid Ag₈SiSe₆ from Alexandria", "solid SiSe₂ (structure by analogy)"], "adds_to_formation_energy_eV": 0.54}, "unpaired_electrons": {"0": 0, "-1": 1, "-2": 0}}, "ground_state": {"method": "r²SCAN", "program": "our DFT code", "energy_above_hull_meV_per_atom": 17, "magnetic_order": "none"}, "notes_on_the_results": {"notes": ["Aligned by the mean electrostatic potential, HSE06's valence-band top lies 0.39 eV below r²SCAN's, and its conduction-band bottom 0.17 eV above r²SCAN's, whose gap is 1.87 eV with the supercell's settings. Unless it is said below, a deep level stays put while those edges move, so its depth changes by that edge's shift.", "No positive state was found to be stable in the gap (though the crossing (+1/0) lies only 0.08 eV inside the valence band). At a charge of −1 the hole has a wide orbital made of the band's own states, so that hole's energy is counted from the valence-band top, and moves with it from r²SCAN to HSE06. It isn't clear whether one of its orbitals shifts with a band edge from r²SCAN to HSE06, which leaves its acceptor level (between 0.21 and 0.60 eV above the valence-band top) and its level (−1/−2) unsettled.", "At a charge of −2, it has 4 Se at 2.23 Å, where Si had 4 Se at 2.29 Å. At a charge of −1, with one unpaired electron and 55% of the atoms' spin on five Se and three Ag, it has 4 Se at 2.20 to 2.24 Å, where Si had 4 Se at 2.29 Å. At a charge of 0, it has 4 Se at 2.13 to 2.29 Å, where Si had 4 Se at 2.29 Å, and lies 0.4 Å off the site, and one Ag atom has moved 0.8 Å away from the defect's site, and two Se have formed a bond of 2.49 Å.", "These energies put the crystal 17 meV per atom above its competing phases of other formulas, which is within the functional's error, so it is taken as level with them, which narrows the chemical potentials' range or fixes them.", "At a charge of −1 the defect can capture an electron from the conduction-band bottom, which frees 1.77 eV. Its luminescence isn't settled, since its level (−1/−2) turns on whether one of its orbitals moves with a band edge, which is in doubt, so these numbers are only for information. The atoms then move, by 1.4 amu^½ Å in mass-weighted distance, and give 0.11 eV to phonons, so the emission peaks at 1.65 eV. Of that relaxation, 0.07 eV is the correction for the cell's size, mostly for the ions' polarisation beyond it. The motion and its forces are only those within the cell. They relax too little within the cell for the phonons' energy to be told from noise, but by a classical estimate the band is 0.18 eV wide at half its height at 300 K. As it came, that energy is 44 meV, for a Huang–Rhys factor of 2.6, which is only for information. The two states' parabolas cross 6.0 eV up, which is the classical barrier to capture without light. Any error in HSE06's gap passes into these energies.", "These further numbers aren't settled. At a charge of −1 the search for a trapped hole found one that is bound by 1.00 eV, but only 16% of it lies on its leading atom. The distortion that traps the hole costs 0.12 eV, so that its light would peak at 1.32 eV.", "These numbers aren't settled, and are only for information. With the Fermi level at the valence-band top, the formation energy came out at 2.29 eV at a charge of −1. Counted from the valence-band top, the runs put the level (0/−1) at 0.60 eV and the level (−1/−2) at 0.67 eV.", "With the Fermi level less than 0.96 eV below the conduction-band bottom its energy is below zero, so it would form until it had pushed the Fermi level back.", "At a charge of +1, where it isn't stable, the last carriers may be the band's own, which only so small a cell holds near the defect. This Be has no valence electron left to give once the defect's charge is −2, so at 0 the further holes are on the host's atoms. Only the nearest neighbours are listed, so longer bonds may be left out. HSE06 often makes so wide a gap too narrow, by a few tenths of an eV or, in the widest, by over 2 eV, so levels may lie further from one edge or both than is given, and one just inside the true gap may be missed. The edges' error also passes into the formation energies of charged states, and of those with a shallow or localised carrier."]}, "run_times": {"this_property": ["Our DFT code, r²SCAN single point (8 atoms, 4×4×4 k-mesh): 11 s on 4 vCPUs (AMD EPYC).", "Our DFT code, HSE06 single point with band energies (8 atoms, 4×4×4 k-mesh, bands at 2 k-points): 35 s on 16 vCPUs (AMD EPYC).", "Our DFT code, r²SCAN single point with band energies (8 atoms, 5×5×5 k-mesh, bands at 4 k-points): 9 s on 4 vCPUs (AMD EPYC).", "Our DFT code, r²SCAN DFPT Γ-point phonons, permittivity and Born charges with their ground state (8 atoms, 5×5×5 k-mesh, further k-points of its own for the field's response): 58 s on 16 vCPUs (AMD EPYC).", "pydefect, finite-size charge corrections, 20 runs: 2 to 4 s each on 4 vCPUs, summing to 50 s.", "Its runs, timed or not, include those on the perfect crystal, and any on an element, but not those behind its hull of competing phases."]}}